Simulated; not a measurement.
{"formula": "La2O2(SO4)", "space_group": "C2/c", "property": "relaxed structure and ground state", "method": {"name": "MS2", "program": "VASP 6.6.1", "in_general": "The crystal is relaxed with density functional theory in VASP, a plane-wave PAW code, using MS2, a meta-GGA functional, with spin. DFT starts from a learned potential's guess (PET-MAD or PET-OMat) where that lies near the starting structure, and from the starting structure too where the guess goes far. A few collinear magnetic orders are tried wherever a moment survives, and the relaxation keeps the starting symmetry unless such an order lowers it. All this is at 0 K, for perfectly ordered crystals, without zero-point energy, spin–orbit coupling, a Hubbard U or long-range dispersion forces. VASP gives the energies, forces and stresses, and our own optimiser moves the atoms and the cell, with the stress corrected for the finite cutoff. In our tests, runs on one structure settled in states up to 0.17 eV per atom apart, and volumes were up to 8% too small."}, "values": {"volume_Å3_per_atom": 13.61, "density_g_per_cm3": 5.5, "formation_energy_eV_per_atom": -2.802, "band_gap_eV": 5.25, "least_direct_gap_eV": 5.45, "magnetic_order": "none"}, "structure": {"cell": {"a": 14.373, "b": 4.265, "c": 8.356, "beta": 107.01}, "sites": [["La", "8f", 0.1678, 0.0052, 0.0839], ["S", "4e", 0, 0.4397, 0.25], ["O", "8f", 0.0008, 0.2358, 0.3947], ["O", "8f", 0.0891, 0.3677, 0.7934], ["O", "8f", 0.2477, 0.4875, 0.6239]], "relaxed_in": "MS2", "starting_structure": "a calculated one from the Materials Project", "before_relaxation": {"space_group": "C2/c", "cell": {"a": 14.371, "b": 4.28, "c": 8.373, "beta": 107.07}, "sites": [["La", "8f", 0.1673, 0.0059, 0.0836], ["S", "4e", 0, 0.442, 0.25], ["O", "8f", 0.0009, 0.2387, 0.3939], ["O", "8f", 0.0887, 0.3661, 0.7932], ["O", "8f", 0.2473, 0.4868, 0.6236]]}}, "notes_on_the_results": {"notes": ["Relaxed La₂O₂(SO₄): space group C2/c, 18 atoms in the primitive cell, 13.61 Å³ per atom, 5.50 g/cm³", "Neighbours: La has 8 O at 2.37 to 2.83 Å [1 more O at 3.39 Å]. S has 4 O (2 at 1.47 and 2 at 1.49 Å). O1 has 1 S at 1.49 Å and 2 La at 2.66 and 2.67 Å. O2 has 1 S at 1.47 Å and 2 La at 2.82 and 2.83 Å. O3 has 4 La (1 at 2.37, 2 at 2.39 and 1 at 2.43 Å). The shortest La–La distance is 3.72 Å.", "Formation energy: −2.802 eV per atom, from double hcp La (space group P6_3/mmc), orthorhombic S₈ (space group Fddd) and O₂ molecules.", "Magnetism: no moments survive from a start with parallel spins.", "Band gap (MS2): 5.25 eV, indirect, from a point near k = (0.44, 0.31, −0.33) to Γ. The least direct gap is 5.45 eV, at Γ. Here k is in the reciprocal axes of the conventional cell."]}, "run_times": {"this_calculation": ["VASP, MS2 single point (18 atoms, 24 k-points, spin-polarised, light settings): 10 min on 4 vCPUs (AMD EPYC).", "VASP, MS2 single point (18 atoms, 108 k-points): 10 min on 16 vCPUs (AMD EPYC).", "The learned potential PET-OMat, finite-difference Hessian to precondition DFT's relaxation (18 atoms): 9 s on 4 vCPUs (AMD EPYC).", "VASP, MS2 relaxation (18 atoms, 24 k-points, 3 steps): 7.6 min on 16 vCPUs (AMD EPYC).", "VASP, MS2 single point with band energies (18 atoms, 36 k-points, bands at 149 k-points): 19 min on 16 vCPUs (AMD EPYC).", "Together these used 10 vCPU-hours."]}}